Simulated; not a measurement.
{"formula": "LaVO3", "space_group": "P2_1/c", "property": "barrier to an ion's migration", "of": {"ion": "O", "charge": -2, "mechanism": "interstitial", "path": "the easiest that leads in all three directions"}, "method": {"name": "r²SCAN+U (U = 1 eV on V) in a supercell, on paths from nudged elastic bands in the learned potential PET-OMat", "program": "The DFT code, with UPET 0.3.1 and ASE 3.30 for the paths", "known_error": "For insulators' own interstitials we have compared only four barriers with measurements, and plain r²SCAN was 0.2 to 0.4 eV too low for F in three fluorites, and 0.06 for Ag in AgBr; none of those tests was on a magnet."}, "notes": ["The barrier is the least energy, above the lowest form of one isolated interstitial, at which the hops that were found join into one network in three directions. The energy to make the interstitial, its binding to other defects, and zero-point motion are left out.", "The potential's own figures, the hops' lengths and the size corrections come from structures that the learned potential PET-OMat relaxed and DFT didn't. The potential was trained on PBE, and has no notion of charge.", "Each energy has its own size correction, for the strain between the defect and its periodic copies, which the potential finds in a cell of 320 atoms.", "The limiting hop is that of DFT's path, and needn't be the one that sets the potential's own barrier.", "An element's sites are numbered in the order in which the structure lists them.", "The search follows a limited number of forms and hops, and can miss a lower path.", "Fixed settings of the search for hops, unless a run says otherwise: BFGS relaxes the defect's forms to 0.015 eV/Å or for 150 steps, whichever comes first. Each hop is first relaxed halfway along, in up to 5 of the roomiest ways past the atoms in between. Only hops that may bear on a barrier, and a few more, get a band, by one of those ways. Another way gets one only if its middle lies below that band's top, so a lower way can be missed. A band starts with 5 to 9 images between its ends, and has springs of 1 eV/Å² and the improved tangent. FIRE moves it to 0.3 eV/Å or for 25 steps, and then, with its top image climbing and looser limits for the others, to 0.04 eV/Å or for 80 steps. A band that passes a resting place is split there. A top image that hasn't settled is then moved on its own, by BFGS. A hop is given up if its ends relax to other places, if over 0.12 eV/Å is left on its top image, or if an atom jumps over 2.2 Å between images. In a larger cell BFGS relaxes each form and saddle to 0.01 eV/Å or for 110 steps, with a saddle kept from moving along its unstable mode, or along its band if none is found. It counts as lost there if its fastest atom's distance to one of its 4 nearest neighbours changes by over 0.3 Å. Any band still running 120 minutes into the search is stopped, and so is any relaxation at 180 minutes.", "Fixed settings of the denser bands in PET-OMat: up to 12 hops that still have no saddle, and may decide the easiest path or the barrier that was asked for, get such bands from two starts, and keep the lower. Those have 7 to 35 images between their ends, whatever number the run has set, and springs of 5 eV/Å². FIRE moves them whole for up to 250 steps, and only then do their top images climb, by BFGS. They are given up 220 minutes into the search, and in this potential the search's other two limits on time are 180 minutes longer than usual.", "Fixed settings of DFT's correction of a hop: it takes up to 10 quasi-Newton steps, which start from the potential's force constants and move no atom over 0.2 Å. They end once the next is predicted to change the energy by under 0.02 eV, or 0.06 after the last that is allowed, and that change is added. A saddle whose first forces reach 0.15 eV/Å (rms) is also tested by a step off it, if any step is left.", "The remaining notes are on the crystal's structure and ground state.", "In our tests on oxides, the gap in r²SCAN with a U missed measured ones by 0.5 eV on average, and was about as often too wide as too narrow.", "r²SCAN+U can choose the wrong magnetic order, or give one to a crystal that really has none.", "With a U, an order of the d orbitals can distort a crystal far more than it really does."], "caution": "Some of these results are doubtful; see the notes after them.", "values": {"barrier_in_all_three_directions_eV": 0.89, "hops_calculated_in_DFT": [{"between": "form A and form D", "atoms_move_in_step": false, "atoms_move_by_Å": [2.73, 0.85, 0.81], "saddle_above_the_lowest_form_eV": 0.89}, {"between": "form B and form C", "atoms_move_in_step": false, "atoms_move_by_Å": [2.75, 0.77, 0.77], "saddle_above_the_lowest_form_eV": 0.9}, {"between": "form B and form C", "atoms_move_in_step": false, "atoms_move_by_Å": [2.75, 0.77, 0.77], "saddle_above_the_lowest_form_eV": 0.96}, {"between": "form A and form B", "atoms_move_in_step": false, "atoms_move_by_Å": [2.34, 1.37, 0.77], "saddle_above_the_lowest_form_eV": 0.97}, {"between": "form A and form E", "atoms_move_in_step": false, "atoms_move_by_Å": [1.93, 1.91, 0.91, 0.85], "saddle_above_the_lowest_form_eV": 0.98}, {"between": "form C and form C", "atoms_move_in_step": false, "atoms_move_by_Å": [1.97, 1.83, 0.77, 0.77], "saddle_above_the_lowest_form_eV": 1.0}, {"between": "form B and form C", "atoms_move_in_step": false, "atoms_move_by_Å": [1.97, 1.82, 0.77, 0.77], "saddle_above_the_lowest_form_eV": 1.0}, {"between": "form B and form B", "atoms_move_in_step": false, "atoms_move_by_Å": [1.99, 1.82, 0.77, 0.77], "saddle_above_the_lowest_form_eV": 1.02}], "energy_above_the_lowest_form_eV": {"form A": 0.0, "form B": 0.14, "form C": 0.16}, "neighbours_of_the_ion_that_moves_farthest": {"at_the_limiting_saddle": "2 V at 2.01 to 2.05 Å and 1 La at 2.12 Å", "nearest_other_atom_there": "O at 2.09 Å", "nearest_V_there_had_they_not_moved": "2.17 to 2.25 Å"}, "size_correction_in_the_barrier_eV": -0.07, "by_the_learned_potential_alone": {"barrier_in_all_three_directions_eV": 0.96, "energies_along_the_limiting_hop_without_size_correction_eV": [0.0, 0.36, 1.04, 0.47, 0.07, 0.71, 1.02, 0.4, 0.14], "limiting_hop_bows_by_Å": 1.3}}, "structure": {"cell": {"a": 5.558, "b": 5.501, "c": 9.679, "beta": 124.84}, "sites": [["La", "4e", 0.2464, 0.0289, 0.7505], ["V", "2a", 0, 0, 0], ["V", "2d", 0.5, 0, 0.5], ["O", "4e", 0.1757, 0.2186, 0.4593], ["O", "4e", 0.2363, 0.7179, 0.4581], ["O", "4e", 0.3293, 0.0133, 0.2534]], "relaxed_in": "r²SCAN+U (U = 1 eV on V)", "starting_structure": "a measured one from the Crystallography Open Database"}, "ground_state": {"method": "r²SCAN+U", "program": "dft", "energy_above_hull_meV_per_atom": 0, "magnetic_order": "antiferromagnetic"}, "notes_on_the_results": {"notes": ["Those differ slightly, which adds to the error of any difference between the runs, and can by itself fail a check.", "The supercell has 80 atoms and repeats every 11.0 Å, with the crystal's lattice held. The interstitial is made by adding O²⁻, against a uniform background charge, so no polaron goes with it.", "As the potential relaxes it, without DFT, the interstitial can rest in several forms. Form A is a pair of O atoms 2.16 Å apart, in place of one on a site of O1. Form B, which is 0.09 eV higher, is a pair of O atoms 2.19 Å apart, in place of one on a site of O2. Form C, which is 0.10 eV higher, is a pair of O atoms 2.19 Å apart, in place of one on a site of O1. Form D, which is 0.17 eV higher, is a pair of O atoms 2.20 Å apart, in place of one on a site of O3. Form E, which is 0.20 eV higher, is a pair of O atoms 2.21 Å apart, in place of one on a site of O3.", "The path passes a resting place that DFT didn't calculate, and that the potential, on a structure that it alone relaxed, puts within 0.01 eV of the lowest form. If DFT had it lower than that form, the barrier would be higher by the difference. The path also needs 6 other kinds of hop, with lower saddles, which this calculation left to the potential.", "In the potential, and before any correction for the cell's size, the limiting hop has a resting place on the way, 0.97 eV below the saddle.", "The supercell's net moment is 0.0 μB with the interstitial at rest, and 0.0 at the saddle. Each was started from one pattern of spins, and other states of the spins or orbitals, which weren't searched, could shift the barrier.", "On the potential's interstitial and saddle, r²SCAN+U found forces of 0.24 eV/Å (rms). Relaxing them in r²SCAN+U moved atoms by up to 0.16 Å. That took 3 steps for the interstitial and 3 steps for the saddle.", "Of 40 candidate hops, the potential has a finished band for 20. The search dropped 4 of the 40 beforehand, for lying over about 5 eV halfway or for sliding to another resting place. With no correction for the cell's size, it has the limiting hop's top at 1.04 eV. The lowest hops that this calculation left to the potential are one from form A to form A, in which 3 atoms move, but not in step, by 1.73, 0.85 and 0.85 Å, with its top at 0.51 eV; one from form A to form A, in which 3 atoms move, but not in step, by 1.79, 1.37 and 1.37 Å, at 0.51 eV; one from form B to form D, in which 3 atoms move together, by 1.39, 1.16 and 0.77 Å, at 0.58 eV. Those with no finished band include one from form B to form C, in which 4 atoms move, by 1.99, 1.83, 0.77 and 0.77 Å, whose roughly relaxed middle lies at 1.99 eV.", "The easiest path, which crosses the crystal along ⟨110⟩, or along a like direction in a separate row, takes 0.60 eV without a size correction, by a calculation that rests partly on structures which only the potential relaxed.", "To the potential this lattice is squeezed, with a mean pressure of 6.6 GPa, which can shift its own values. PET-OMat learned the oxides and fluorides of V with a Hubbard U. PET-OMat takes no spins as input, and learned mostly from parallel ones.", "In the supercell the potential has 0.51 eV for the saddle that limits its own easiest path, and on the same structures, with no atom moved, a second potential, MACE-MPA-0, has 0.36 eV.", "The remaining notes are on the crystal's structure and ground state.", "The crystal's structure is within 0.1 Å of space group Pnma.", "The crystal's relaxation began in space group Pnma with 20 atoms in the primitive cell, and didn't keep that symmetry.", "The lowest calculated mixture of competing phases rests on the fitted energy of V, with which that metal's compounds are usually off by 0.1 eV for each of its atoms, and seldom by over 0.3. Alloys and other metal-rich compounds of V are left out in r²SCAN+U, and one of them might lower the mixture."]}, "run_times": {"this_property": ["The learned potential PET-OMat, relaxations and nudged elastic bands for an interstitial's hops, then single points of the smaller cell in MACE-MPA-0 (81 atoms, at least 20 paths, minima and saddles relaxed again with 321 atoms): 1.8 h on 16 vCPUs (AMD EPYC).", "The learned potential PET-OMat, finite-difference Hessian to precondition DFT's steps, 11 runs (81 atoms): 41 to 69 s each on 4 vCPUs (AMD EPYC), summing to 9.7 min.", "r²SCAN+U single point, 48 runs (81 atoms, 1 k-point, spin-polarised, charged cell): 69 s to 6.0 min each on 4 vCPUs (AMD EPYC), summing to 89 min.", "r²SCAN+U single point (81 atoms, 1 k-point, spin-polarised, charged cell): 7.3 min on 4 vCPUs (AMD EPYC).", "Together these used 36 vCPU-hours."]}}